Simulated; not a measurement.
{"material": "CaAg on β-Ga₂O₃(100)", "family": "contacts to zinc oxide and gallium oxide", "design": {"semiconductor": "beta-Ga2O3", "face": "(100)", "contact": "CaAg"}, "name": "CaAg on β-Ga₂O₃(100)", "semiconductor": "beta-Ga2O3", "semiconductor_face": "(100)", "contact": "CaAg", "contact_structure": "relaxed from COD 1509163", "contact_space_group": "Cmcm", "spin": "none, so any magnetic order is left out", "terminating_element": null, "segregated_element": null, "method": "Periodic cells of alternating semiconductor and contact, each with two interfaces and its own orientation of the contact, which takes the strain. The learned potential PET-MAD chose each cell's endings and arrangement. The DFT code then relaxed all but the semiconductor's middle in r²SCAN (PAW, 480 eV). A barrier joins r²SCAN's Fermi level to the bulk's HSE06 band edges through the electrostatic potential in that middle. It and the interface energy are means of the cell's two interfaces. The interface energy is against the bulk semiconductor and the strained contact, whose strain energy is the learned potential's, at the chemical potentials given, which are in the middle of any range that is left free, and against the pure element for any added atoms. That with no reservoir has each cell at the potentials that favour it least, of those that the two crystals allow. A relaxation has settled once its forces are under 0.12 eV/Å and the next step promises under 0.03 eV, or once they are under 0.35 eV/Å and two steps have gained under 0.03 eV.", "check_against_measurements": {"summary": "This method failed its comparison with measurements on such contacts. Against published electron barriers of 28 contacts on ZnO and β-Ga₂O₃, it was 0.57 eV off (root mean square), and 0.28 eV too low on average. The difference between two contacts was 0.75 eV off, which is worse than the 0.25 eV of predicting none, as it makes barriers vary with the metal far more than measured ones do. Compounds and interface energies are unchecked. That comparison came before the search was made to favour stoichiometric faces, and a rerun of most of its cases was still worse than predicting none. The calculated gaps of ZnO and β-Ga₂O₃ are only 2.50 and 4.19 eV, against a measured 3.35 (as quoted in Allen's thesis, University of Canterbury, 2008) and 4.88 (as quoted by Mock et al., Physical Review B 96, 245205, 2017), so hole barriers are probably too low. So these values are this method's, and aren't known to be a real contact's.", "properties": {}}, "notes": ["every interface is clean and at 0 K; the search lets the outer 3 to 4 Å of each crystal mix, which for a reactive metal can take up most or all of the contact, as that may be only 11 Å thick", "the search is short and can miss the lowest arrangement, and the barriers have no image lowering or band bending", "the k-mesh is shifted to leave out the zone's centre, so states at a band's very edge aren't sampled; a negative barrier means that the Fermi level lies in the band, and its size is rough", "in choosing the cells, any more or less O than a stoichiometric face has was priced at whichever end of the semiconductor's range of chemical potentials favours it least"], "caution": "Some of these results are doubtful; see the notes after them.", "electron_barrier_eV": 0.07, "hole_barrier_eV": 4.11, "hse06_band_gap_eV": 4.19, "interface_energy_J_per_m2": -3.26, "interface_energy_with_no_reservoir_J_per_m2": -1.97, "values_are": "means over the cells", "cells_without_a_result": 0, "barrier_standard_error_eV": 0.16, "barrier_standard_error_is": "from the 0.27 eV by which such a contact's cells usually scatter", "chemical_potentials_against_the_elements_eV": {"Ga": -2.61, "O": -1.74, "Ca": -0.31, "Ag": -0.31}, "cells": [{"contact_face": "(111)", "contact_strains_percent": [0.4, -2.8], "area_angstrom2": 70.6, "formula": "Ag18Ca20Ga70O113", "electron_barrier_eV": 0.03, "hole_barrier_eV": 4.16, "interface_energy_J_per_m2": -3.74, "rough_electron_barriers_at_the_semiconductors_upper_and_lower_faces_from_the_field_in_its_middle_eV": [-0.1, 0.15], "k_mesh": [4, 2, 1], "largest_force_eV_per_angstrom": 0.096, "relaxation_settled": true, "thickest_mixed_layer_angstrom": 4.4, "contact_atoms": 38, "contact_atoms_over_3.6_angstrom_from_the_semiconductors": 13, "structure_from_the_learned_potential": {"lattice_angstrom": [[-6.077, 0.0, 0.0], [-3.038, -11.616, 0.0], [0.313, 1.495, 40.734]], "species": ["Ag", "Ag", "Ag", "Ag", "Ag", "Ag", "Ca", "Ca", "O", "O", "Ca", "Ca", "Ca", "O", "O", "Ca", "Ca", "Ga", "O", "O", "O", "O", "Ga", "O", "O", "O", "O", "O", "O", "Ga", "Ga", "O", "Ga", "Ga", "O", "Ga", "Ga", "Ga", "Ga", "O", "O", "O", "O", "O", "O", "O", "O", "Ga", "Ga", "Ga", "Ga", "Ga", "Ga", "Ga", "Ga", "O", "O", "O", "O", "O", "O", "O", "O", "O", "O", "O", "O", "O", "O", "O", "O", "Ga", "Ga", "Ga", "Ga", "Ga", "Ga", "Ga", "Ga", "O", "O", "O", "O", "O", "O", "O", "O", "Ga", "Ga", "Ga", "Ga", "Ga", "Ga", "Ga", "Ga", "O", "O", "O", "O", "O", "O", "O", "O", "O", "O", "O", "O", "O", "O", "O", "O", "Ga", "Ga", "Ga", "Ga", "Ga", "Ga", "Ga", "Ga", "O", "O", "O", "O", "O", "O", "O", "O", "Ga", "Ga", "Ga", "Ga", "Ga", "Ga", "Ga", "Ga", "O", "O", "O", "O", "O", "O", "O", "O", "O", "O", "O", "O", "O", "O", "O", "O", "Ga", "Ga", "Ga", "Ga", "Ga", "Ga", "Ga", "Ga", "O", "O", "O", "O", "O", "O", "O", "O", "Ga", "Ga", "Ga", "Ga", "Ga", "Ga", "O", "O", "Ga", "O", "Ga", "O", "O", "O", "O", "O", "O", "O", "Ga", "O", "Ga", "Ca", "O", "Ca", "Ca", "O", "O", "Ca", "O", "Ag", "O", "Ca", "Ca", "Ag", "Ca", "O", "Ga", "Ga", "Ca", "Ca", "Ag", "Ag", "Ag", "Ag", "Ag", "Ag", "Ag", "Ag", "Ca", "Ca", "Ca", "Ca", "Ag", "Ag"], "cartesian_positions_angstrom": [[-4.499, -10.929, -16.691], [-4.824, -5.834, -17.315], [-3.06, -8.485, -17.084], [-4.831, -3.003, -16.847], [-1.507, -2.193, -16.689], [-6.004, -8.609, -17.085], [-7.661, -5.321, -15.825], [-7.615, -11.536, -15.641], [-3.062, -5.88, -14.33], [-6.103, -5.879, -14.394], [-4.576, -7.438, -14.377], [-1.508, -1.637, -13.649], [-4.581, -4.428, -13.516], [-8.814, -11.573, -13.555], [-6.375, -11.577, -13.579], [-4.558, -10.257, -13.267], [-7.602, -6.774, -13.031], [-7.597, -10.057, -12.934], [-2.919, -8.74, -12.935], [-6.197, -8.739, -12.94], [-5.902, -2.71, -12.882], [-3.209, -2.719, -12.902], [-4.55, -1.37, -12.854], [-1.516, -4.293, -11.076], [-4.557, -4.246, -11.06], [-4.562, -7.336, -11.042], [-4.558, -10.025, -11.0], [-7.593, -10.063, -11.023], [-1.52, -1.554, -11.067], [-6.122, -2.964, -10.941], [-2.992, -2.97, -10.95], [-4.548, -1.473, -10.966], [-6.035, -8.628, -10.855], [-3.086, -8.626, -10.858], [-7.596, -7.374, -10.854], [-4.556, -5.777, -10.016], [-4.555, -11.639, -10.02], [-7.591, -11.579, -9.899], [-1.518, -5.746, -9.909], [-6.082, -2.915, -8.998], [-3.03, -2.918, -9.0], [-6.047, -11.549, -8.969], [-3.062, -11.55, -8.972], [-6.048, -5.753, -8.966], [-3.064, -5.755, -8.966], [-6.072, -8.728, -8.937], [-3.046, -8.731, -8.938], [-4.554, -2.905, -7.927], [-1.518, -2.892, -7.907], [-7.597, -8.694, -7.872], [-4.558, -8.707, -7.857], [-3.033, -0.082, -7.021], [-6.079, -0.084, -7.023], [-6.07, -5.875, -7.02], [-3.045, -5.876, -7.02], [-4.554, -1.292, -7.056], [-7.595, -7.081, -7.02], [-1.518, -1.298, -7.013], [-4.558, -7.096, -6.99], [-1.519, -4.464, -6.915], [-7.597, -10.279, -6.902], [-4.555, -4.462, -6.905], [-4.554, -10.284, -6.88], [-3.033, -11.469, -5.067], [-6.081, -11.469, -5.065], [-6.078, -5.656, -5.065], [-3.037, -5.656, -5.066], [-3.038, -8.846, -4.931], [-6.076, -8.846, -4.931], [-6.076, -3.038, -4.931], [-3.038, -3.038, -4.931], [-7.596, -10.055, -4.864], [-4.557, -10.055, -4.864], [-4.557, -4.247, -4.864], [-1.519, -4.247, -4.864], [-6.076, -1.428, -4.054], [-3.038, -1.428, -4.054], [-6.076, -7.236, -4.054], [-3.038, -7.236, -4.054], [-4.557, -1.385, -3.02], [-1.519, -1.385, -3.02], [-4.557, -7.193, -3.02], [-7.596, -7.193, -3.02], [-7.596, -10.19, -2.931], [-4.557, -10.19, -2.931], [-4.557, -4.382, -2.931], [-1.519, -4.382, -2.931], [-6.076, -10.147, -1.897], [-3.038, -10.147, -1.897], [-3.038, -4.339, -1.897], [-6.076, -4.339, -1.897], [-4.557, -1.52, -1.087], [-1.519, -1.52, -1.087], [-4.557, -7.328, -1.087], [-7.596, -7.328, -1.087], [-3.038, -2.729, -1.02], [-6.076, -2.729, -1.02], [-3.038, -8.537, -1.02], [-6.076, -8.537, -1.02], [-3.038, -0.118, -0.913], [-6.076, -0.118, -0.913], [-3.038, -5.926, -0.913], [-6.076, -5.926, -0.913], [-4.557, -1.303, 0.913], [-1.519, -1.303, 0.913], [-4.557, -7.111, 0.913], [-7.596, -7.111, 0.913], [-7.596, -10.308, 1.02], [-4.557, -10.308, 1.02], [-4.557, -4.5, 1.02], [-1.519, -4.5, 1.02], [-6.076, -11.517, 1.087], [-3.038, -11.517, 1.087], [-3.038, -5.709, 1.087], [-6.076, -5.709, 1.087], [-4.557, -2.89, 1.897], [-1.519, -2.89, 1.897], [-4.557, -8.698, 1.897], [-7.596, -8.698, 1.897], [-3.038, -2.847, 2.931], [-6.076, -2.847, 2.931], [-3.038, -8.655, 2.931], [-6.076, -8.655, 2.931], [-3.038, -0.036, 3.02], [-6.076, -0.036, 3.02], [-3.038, -5.844, 3.02], [-6.076, -5.844, 3.02], [-4.557, -11.61, 4.054], [-7.596, -11.61, 4.054], [-1.519, -5.802, 4.054], [-4.557, -5.802, 4.054], [-3.038, -2.982, 4.864], [-6.076, -2.982, 4.864], [-3.038, -8.79, 4.864], [-6.076, -8.79, 4.864], [-1.519, -4.192, 4.931], [-4.557, -4.192, 4.931], [-7.596, -10.0, 4.931], [-4.557, -10.0, 4.931], [-1.522, -1.579, 5.071], [-4.559, -1.584, 5.069], [-7.597, -7.374, 5.075], [-4.552, -7.375, 5.082], [-6.083, -8.566, 6.896], [-3.018, -8.555, 6.914], [-3.047, -2.767, 6.934], [-6.079, -2.771, 6.933], [-3.055, -0.157, 7.002], [-6.064, -0.15, 6.987], [-6.077, -5.938, 7.042], [-3.037, -5.961, 7.083], [-4.567, -7.149, 7.032], [-7.582, -7.15, 7.032], [-1.52, -1.352, 7.01], [-4.565, -1.376, 7.024], [-2.988, -10.151, 7.82], [-6.1, -10.154, 7.83], [-3.049, -4.336, 7.918], [-6.092, -4.337, 7.931], [-4.541, -10.124, 8.835], [-7.582, -10.15, 8.978], [-4.583, -7.286, 9.003], [-7.54, -7.317, 9.024], [-1.518, -1.436, 8.959], [-4.568, -4.338, 9.013], [-1.539, -4.346, 9.004], [-4.586, -1.433, 9.012], [-3.028, -7.278, 9.932], [-6.109, -1.376, 9.993], [-3.032, -1.438, 9.96], [-6.054, -7.195, 10.072], [-4.519, -10.159, 10.677], [-7.606, -10.248, 10.913], [-3.055, -8.839, 10.984], [-6.002, -11.472, 10.995], [-4.506, -4.449, 10.934], [-6.097, -5.654, 11.107], [-1.606, -4.432, 10.947], [-6.175, -2.95, 10.988], [-3.035, -5.794, 11.107], [-3.109, -11.467, 11.096], [-3.044, -2.998, 10.985], [-5.918, -8.802, 11.119], [-7.524, -10.069, 12.827], [-4.617, -4.087, 12.854], [-6.161, -3.045, 12.852], [-1.566, -4.085, 13.045], [-6.069, -9.002, 13.082], [-2.767, -7.736, 13.106], [-4.414, -9.401, 13.703], [-3.07, -11.152, 13.763], [-3.285, -2.323, 13.23], [-6.741, -7.591, 13.975], [-5.635, -1.666, 13.845], [-5.691, -5.686, 13.999], [-3.787, -6.6, 14.719], [-0.719, 0.106, 17.03], [-3.253, -2.666, 15.464], [-4.699, -8.322, 15.756], [-2.517, -4.819, 15.309], [-7.26, -10.699, 16.637], [-5.511, -2.53, 15.936], [-6.398, -4.573, 15.905], [-2.833, -1.344, 16.756], [-7.387, -8.273, 17.559], [-6.356, -5.168, 18.007], [-5.831, -10.888, 19.211], [-3.067, -6.517, 18.108], [-8.978, -9.71, 19.01], [-3.419, -3.885, 18.701], [-4.746, -1.452, 18.763], [-1.331, -2.045, 18.857], [-5.222, -7.98, 18.904], [-4.361, -8.996, 21.349], [-5.755, -3.244, 20.792], [-2.751, -2.53, 21.544], [-7.357, -8.31, 21.306], [-4.118, -5.94, 20.976], [-5.882, -0.115, 21.457], [-6.031, -11.081, 22.385], [-7.166, -5.26, 22.094]]}, "structure_relaxed_in_r2scan": {"lattice_angstrom": [[-6.077, 0.0, 0.0], [-3.038, -11.616, 0.0], [0.188, 1.666, 40.769]], "species": ["Ag", "Ag", "Ag", "Ag", "Ag", "Ag", "Ca", "Ca", "O", "O", "Ca", "Ca", "Ca", "O", "O", "Ca", "Ca", "Ga", "O", "O", "O", "O", "Ga", "O", "O", "O", "O", "O", "O", "Ga", "Ga", "O", "Ga", "Ga", "O", "Ga", "Ga", "Ga", "Ga", "O", "O", "O", "O", "O", "O", "O", "O", "Ga", "Ga", "Ga", "Ga", "Ga", "Ga", "Ga", "Ga", "O", "O", "O", "O", "O", "O", "O", "O", "O", "O", "O", "O", "O", "O", "O", "O", "Ga", "Ga", "Ga", "Ga", "Ga", "Ga", "Ga", "Ga", "O", "O", "O", "O", "O", "O", "O", "O", "Ga", "Ga", "Ga", "Ga", "Ga", "Ga", "Ga", "Ga", "O", "O", "O", "O", "O", "O", "O", "O", "O", "O", "O", "O", "O", "O", "O", "O", "Ga", "Ga", "Ga", "Ga", "Ga", "Ga", "Ga", "Ga", "O", "O", "O", "O", "O", "O", "O", "O", "Ga", "Ga", "Ga", "Ga", "Ga", "Ga", "Ga", "Ga", "O", "O", "O", "O", "O", "O", "O", "O", "O", "O", "O", "O", "O", "O", "O", "O", "Ga", "Ga", "Ga", "Ga", "Ga", "Ga", "Ga", "Ga", "O", "O", "O", "O", "O", "O", "O", "O", "Ga", "Ga", "Ga", "Ga", "Ga", "Ga", "O", "O", "Ga", "O", "Ga", "O", "O", "O", "O", "O", "O", "O", "Ga", "O", "Ga", "Ca", "O", "Ca", "Ca", "O", "O", "Ca", "O", "Ag", "O", "Ca", "Ca", "Ag", "Ca", "O", "Ga", "Ga", "Ca", "Ca", "Ag", "Ag", "Ag", "Ag", "Ag", "Ag", "Ag", "Ag", "Ca", "Ca", "Ca", "Ca", "Ag", "Ag"], "cartesian_positions_angstrom": [[-4.524, -10.92, -16.704], [-4.834, -5.835, -17.413], [-2.954, -8.604, -17.012], [-4.608, -2.971, -16.755], [-1.363, -2.276, -16.69], [-6.02, -8.618, -16.994], [-7.662, -5.377, -15.853], [-7.638, -11.536, -15.694], [-3.058, -5.859, -14.304], [-6.103, -5.865, -14.365], [-4.568, -7.4, -14.461], [-1.529, -1.668, -13.762], [-4.589, -4.352, -13.682], [-8.834, -11.567, -13.512], [-6.382, -11.562, -13.525], [-4.564, -10.24, -13.336], [-7.602, -6.753, -13.037], [-7.602, -10.056, -12.942], [-2.925, -8.731, -12.875], [-6.199, -8.729, -12.879], [-5.927, -2.686, -12.851], [-3.216, -2.69, -12.865], [-4.569, -1.344, -12.849], [-1.526, -4.28, -11.027], [-4.566, -4.231, -11.025], [-4.562, -7.345, -10.963], [-4.562, -10.028, -10.982], [-7.597, -10.052, -10.998], [-1.53, -1.578, -10.98], [-6.13, -2.954, -10.951], [-3.003, -2.957, -10.959], [-4.562, -1.466, -10.936], [-6.036, -8.631, -10.878], [-3.087, -8.63, -10.878], [-7.598, -7.36, -10.825], [-4.561, -5.762, -10.003], [-4.562, -11.628, -10.014], [-7.599, -11.565, -9.901], [-1.523, -5.744, -9.899], [-6.082, -2.914, -8.963], [-3.043, -2.916, -8.965], [-6.058, -11.548, -8.943], [-3.065, -11.549, -8.945], [-6.055, -5.745, -8.936], [-3.067, -5.747, -8.936], [-6.076, -8.728, -8.92], [-3.044, -8.729, -8.921], [-4.562, -2.899, -7.918], [-1.525, -2.886, -7.911], [-7.598, -8.689, -7.88], [-4.56, -8.702, -7.871], [-3.036, -0.08, -7.024], [-6.084, -0.08, -7.024], [-6.072, -5.879, -7.019], [-3.048, -5.878, -7.019], [-4.561, -1.291, -7.004], [-7.598, -7.086, -6.977], [-1.523, -1.297, -6.976], [-4.56, -7.102, -6.955], [-1.522, -4.46, -6.88], [-7.598, -10.274, -6.874], [-4.56, -4.46, -6.869], [-4.559, -10.278, -6.858], [-3.036, -11.462, -5.039], [-6.081, -11.462, -5.039], [-6.08, -5.65, -5.035], [-3.038, -5.65, -5.036], [-3.038, -8.846, -4.931], [-6.076, -8.846, -4.931], [-6.076, -3.038, -4.931], [-3.038, -3.038, -4.931], [-7.596, -10.055, -4.864], [-4.557, -10.055, -4.864], [-4.557, -4.247, -4.864], [-1.519, -4.247, -4.864], [-6.076, -1.428, -4.054], [-3.038, -1.428, -4.054], [-6.076, -7.236, -4.054], [-3.038, -7.236, -4.054], [-4.557, -1.385, -3.02], [-1.519, -1.385, -3.02], [-4.557, -7.193, -3.02], [-7.596, -7.193, -3.02], [-7.596, -10.19, -2.931], [-4.557, -10.19, -2.931], [-4.557, -4.382, -2.931], [-1.519, -4.382, -2.931], [-6.076, -10.147, -1.897], [-3.038, -10.147, -1.897], [-3.038, -4.339, -1.897], [-6.076, -4.339, -1.897], [-4.557, -1.52, -1.087], [-1.519, -1.52, -1.087], [-4.557, -7.328, -1.087], [-7.596, -7.328, -1.087], [-3.038, -2.729, -1.02], [-6.076, -2.729, -1.02], [-3.038, -8.537, -1.02], [-6.076, -8.537, -1.02], [-3.038, -0.118, -0.913], [-6.076, -0.118, -0.913], [-3.038, -5.926, -0.913], [-6.076, -5.926, -0.913], [-4.557, -1.303, 0.913], [-1.519, -1.303, 0.913], [-4.557, -7.111, 0.913], [-7.596, -7.111, 0.913], [-7.596, -10.308, 1.02], [-4.557, -10.308, 1.02], [-4.557, -4.5, 1.02], [-1.519, -4.5, 1.02], [-6.076, -11.517, 1.087], [-3.038, -11.517, 1.087], [-3.038, -5.709, 1.087], [-6.076, -5.709, 1.087], [-4.557, -2.89, 1.897], [-1.519, -2.89, 1.897], [-4.557, -8.698, 1.897], [-7.596, -8.698, 1.897], [-3.038, -2.847, 2.931], [-6.076, -2.847, 2.931], [-3.038, -8.655, 2.931], [-6.076, -8.655, 2.931], [-3.038, -0.036, 3.02], [-6.076, -0.036, 3.02], [-3.038, -5.844, 3.02], [-6.076, -5.844, 3.02], [-4.557, -11.61, 4.054], [-7.596, -11.61, 4.054], [-1.519, -5.802, 4.054], [-4.557, -5.802, 4.054], [-3.038, -2.982, 4.864], [-6.076, -2.982, 4.864], [-3.038, -8.79, 4.864], [-6.076, -8.79, 4.864], [-1.519, -4.192, 4.931], [-4.557, -4.192, 4.931], [-7.596, -10.0, 4.931], [-4.557, -10.0, 4.931], [-1.522, -1.583, 5.041], [-4.562, -1.587, 5.037], [-7.597, -7.381, 5.042], [-4.557, -7.382, 5.049], [-6.086, -8.563, 6.86], [-3.023, -8.555, 6.873], [-3.051, -2.765, 6.891], [-6.085, -2.772, 6.895], [-3.056, -0.148, 6.95], [-6.069, -0.143, 6.946], [-6.084, -5.924, 6.988], [-3.042, -5.948, 7.02], [-4.573, -7.14, 7.028], [-7.587, -7.143, 7.029], [-1.523, -1.349, 7.017], [-4.567, -1.37, 7.028], [-2.993, -10.152, 7.824], [-6.105, -10.157, 7.83], [-3.056, -4.335, 7.912], [-6.105, -4.34, 7.938], [-4.548, -10.125, 8.812], [-7.587, -10.141, 8.947], [-4.591, -7.281, 8.961], [-7.549, -7.307, 8.976], [-1.527, -1.438, 8.94], [-4.572, -4.33, 8.974], [-1.554, -4.341, 8.982], [-4.586, -1.433, 8.976], [-3.036, -7.279, 9.905], [-6.109, -1.375, 9.987], [-3.043, -1.448, 9.969], [-6.066, -7.22, 10.061], [-4.536, -10.156, 10.676], [-7.602, -10.235, 10.935], [-3.062, -8.837, 10.93], [-6.014, -11.465, 10.946], [-4.53, -4.45, 10.93], [-6.107, -5.636, 10.996], [-1.614, -4.433, 10.976], [-6.167, -2.944, 10.969], [-3.054, -5.793, 11.057], [-3.112, -11.452, 11.055], [-3.074, -3.014, 10.966], [-5.932, -8.811, 11.092], [-7.528, -10.058, 12.828], [-4.652, -4.146, 12.838], [-6.154, -3.048, 12.849], [-1.57, -4.078, 12.996], [-6.112, -8.947, 13.137], [-2.876, -7.641, 13.035], [-4.447, -9.352, 13.716], [-3.082, -11.142, 13.786], [-3.278, -2.409, 13.3], [-6.868, -7.429, 13.69], [-5.606, -1.666, 13.825], [-5.68, -5.692, 14.164], [-3.775, -6.617, 14.782], [-0.721, 0.123, 16.968], [-3.304, -2.762, 15.489], [-4.311, -8.418, 15.918], [-2.52, -4.896, 15.517], [-7.256, -10.751, 16.588], [-5.536, -2.485, 15.964], [-6.391, -4.523, 15.963], [-2.799, -1.39, 16.724], [-7.208, -8.257, 17.41], [-6.256, -5.158, 18.056], [-5.81, -10.892, 19.213], [-2.909, -6.605, 18.263], [-8.915, -9.665, 18.946], [-3.312, -3.984, 18.816], [-4.631, -1.593, 18.848], [-1.305, -2.011, 18.86], [-5.213, -7.924, 18.982], [-4.28, -9.07, 21.316], [-5.767, -3.268, 20.8], [-2.749, -2.473, 21.582], [-7.317, -8.232, 21.35], [-4.15, -5.97, 21.111], [-5.834, -0.157, 21.461], [-6.011, -11.014, 22.452], [-7.258, -5.191, 22.125]]}}, {"contact_face": "(110)", "contact_strains_percent": [-1.3, -3.4], "area_angstrom2": 52.9, "formula": "Ag12Ca18Ga54O86", "electron_barrier_eV": 0.15, "hole_barrier_eV": 4.04, "interface_energy_J_per_m2": -3.45, "rough_electron_barriers_at_the_semiconductors_upper_and_lower_faces_from_the_field_in_its_middle_eV": [0.29, 0.01], "k_mesh": [6, 4, 1], "largest_force_eV_per_angstrom": 0.091, "relaxation_settled": true, "thickest_mixed_layer_angstrom": 4.0, "contact_atoms": 30, "contact_atoms_over_3.6_angstrom_from_the_semiconductors": 10, "structure_from_the_learned_potential": {"lattice_angstrom": [[0.0, 5.808, 0.0], [-9.115, 0.0, 0.0], [-0.371, -2.893, 43.402]], "species": ["Ag", "Ag", "Ag", "Ga", "Ag", "Ca", "O", "Ca", "Ca", "Ca", "O", "O", "O", "Ca", "O", "Ga", "O", "Ga", "O", "O", "O", "O", "O", "O", "O", "Ga", "Ga", "Ga", "Ga", "Ga", "Ga", "O", "O", "O", "O", "O", "O", "Ga", "Ga", "Ga", "Ga", "Ga", "Ga", "O", "O", "O", "O", "O", "O", "O", "O", "O", "O", "O", "O", "Ga", "Ga", "Ga", "Ga", "Ga", "Ga", "O", "O", "O", "O", "O", "O", "Ga", "Ga", "Ga", "Ga", "Ga", "Ga", "O", "O", "O", "O", "O", "O", "O", "O", "O", "O", "O", "O", "Ga", "Ga", "Ga", "Ga", "Ga", "Ga", "O", "O", "O", "O", "O", "O", "Ga", "Ga", "Ga", "Ga", "Ga", "Ga", "O", "O", "O", "O", "O", "O", "O", "O", "O", "O", "O", "O", "Ga", "Ga", "Ga", "Ga", "Ga", "Ga", "O", "O", "O", "O", "O", "O", "Ga", "Ga", "Ga", "Ga", "Ga", "Ga", "O", "O", "O", "O", "O", "O", "O", "O", "Ga", "Ga", "O", "O", "Ca", "Ca", "Ca", "O", "O", "O", "Ga", "Ca", "Ca", "Ag", "Ag", "Ag", "Ag", "Ca", "Ca", "Ca", "Ca", "Ag", "Ag", "Ag", "Ag", "Ca", "Ca", "Ca", "Ca"], "cartesian_positions_angstrom": [[-2.049, 0.331, -17.702], [-6.344, 0.368, -17.632], [-8.724, 4.655, -17.351], [-4.174, 1.798, -17.277], [-4.202, 4.422, -16.8], [-8.847, 1.49, -15.911], [-8.935, 3.532, -15.447], [-1.522, 4.359, -14.204], [-4.54, 1.72, -14.117], [-7.689, 4.397, -13.776], [-0.011, 0.463, -13.761], [-6.276, 0.306, -13.631], [-2.843, 0.272, -13.61], [-4.543, 4.706, -13.076], [-2.896, 2.958, -13.03], [-1.551, 1.472, -12.966], [-6.172, 2.946, -12.982], [-7.559, 1.498, -12.942], [-0.011, 2.802, -12.796], [-1.556, 1.522, -11.058], [-7.561, 1.533, -11.046], [-4.548, 1.638, -11.054], [-7.58, 4.259, -11.023], [-1.547, 4.237, -10.967], [-4.552, 4.299, -10.925], [-3.051, 2.949, -10.894], [-6.046, 2.948, -10.889], [-0.014, 3.062, -10.863], [-7.582, -0.024, -9.977], [-1.532, -0.022, -9.974], [-4.552, 0.126, -9.969], [-9.112, 0.058, -9.001], [-6.074, 0.073, -8.978], [-3.038, 0.078, -8.969], [-6.082, 2.894, -8.96], [-3.036, 2.884, -8.956], [-9.112, 2.873, -8.967], [-4.557, 2.923, -7.885], [-1.521, 2.91, -7.883], [-7.593, 2.91, -7.879], [-0.0, 5.739, -7.03], [-6.075, 5.739, -7.023], [-3.039, 5.738, -7.022], [-1.516, 4.528, -7.033], [-7.596, 4.528, -7.033], [-4.557, 4.528, -7.014], [-4.56, 1.345, -6.903], [-1.512, 1.338, -6.902], [-7.599, 1.337, -6.902], [-3.036, 0.15, -5.069], [0.001, 0.148, -5.069], [-6.078, 0.149, -5.068], [-3.038, 2.77, -4.931], [0.0, 2.77, -4.931], [-6.076, 2.77, -4.931], [-1.519, 1.561, -4.864], [-7.596, 1.561, -4.864], [-4.557, 1.561, -4.864], [-3.038, 4.38, -4.054], [0.0, 4.38, -4.054], [-6.076, 4.38, -4.054], [-1.519, 4.423, -3.02], [-7.596, 4.423, -3.02], [-4.557, 4.423, -3.02], [-1.519, 1.426, -2.931], [-7.596, 1.426, -2.931], [-4.557, 1.426, -2.931], [0.0, 1.469, -1.897], [-6.076, 1.469, -1.897], [-3.038, 1.469, -1.897], [-1.519, 4.288, -1.087], [-7.596, 4.288, -1.087], [-4.557, 4.288, -1.087], [0.0, 3.079, -1.02], [-6.076, 3.079, -1.02], [-3.038, 3.079, -1.02], [0.0, 5.69, -0.913], [-6.076, 5.69, -0.913], [-3.038, 5.69, -0.913], [-1.519, 4.504, 0.913], [-7.596, 4.504, 0.913], [-4.557, 4.504, 0.913], [-1.519, 1.308, 1.02], [-7.596, 1.308, 1.02], [-4.557, 1.308, 1.02], [0.0, 0.099, 1.087], [-6.076, 0.099, 1.087], [-3.038, 0.099, 1.087], [-1.519, 2.918, 1.897], [-7.596, 2.918, 1.897], [-4.557, 2.918, 1.897], [0.0, 2.961, 2.931], [-6.076, 2.961, 2.931], [-3.038, 2.961, 2.931], [0.0, 5.772, 3.02], [-6.076, 5.772, 3.02], [-3.038, 5.772, 3.02], [-7.596, 0.006, 4.054], [-4.557, 0.006, 4.054], [-1.519, 0.006, 4.054], [0.0, 2.826, 4.864], [-6.076, 2.826, 4.864], [-3.038, 2.826, 4.864], [-7.596, 1.616, 4.931], [-4.557, 1.616, 4.931], [-1.519, 1.616, 4.931], [-7.606, 4.236, 5.07], [-4.557, 4.235, 5.063], [-1.508, 4.236, 5.07], [-6.084, 3.05, 6.889], [-3.03, 3.05, 6.889], [0.0, 3.037, 6.921], [-3.028, 5.656, 6.998], [-6.088, 5.656, 6.999], [-0.001, 5.664, 7.051], [-4.558, 4.46, 7.017], [-1.513, 4.448, 7.039], [-7.604, 4.447, 7.039], [-6.108, 1.465, 7.836], [-3.004, 1.465, 7.836], [0.001, 1.468, 7.923], [-4.556, 1.489, 8.855], [-7.578, 1.489, 8.974], [-1.535, 1.489, 8.973], [-4.558, 4.328, 8.965], [-7.585, 4.316, 9.005], [-1.532, 4.316, 9.005], [-6.059, 4.364, 9.99], [-3.057, 4.364, 9.99], [-0.001, 4.354, 10.014], [-4.558, 1.387, 10.711], [-7.651, 1.421, 10.917], [-1.465, 1.421, 10.917], [-9.115, 0.114, 10.995], [-6.037, 0.124, 10.998], [-5.997, 2.789, 11.028], [-3.117, 2.789, 11.028], [-3.078, 0.124, 10.998], [-0.0, 2.818, 11.052], [-7.417, 1.58, 12.827], [-1.697, 1.58, 12.828], [-3.14, 2.836, 13.026], [-5.975, 2.836, 13.027], [-4.558, 1.533, 13.289], [-4.558, 4.144, 13.074], [-6.185, 5.696, 13.405], [0.0, 2.897, 13.551], [-2.93, 5.697, 13.405], [-7.051, 3.838, 14.214], [-2.063, 3.84, 14.21], [-9.116, 2.397, 15.916], [-0.003, 0.564, 16.321], [-7.221, 3.459, 16.358], [-1.896, 3.462, 16.355], [-2.305, 0.51, 17.768], [-6.814, 0.51, 17.776], [-4.558, 4.771, 18.23], [-9.119, 4.874, 18.62], [-9.124, 1.962, 19.557], [-4.555, 1.922, 19.412], [-2.347, 4.814, 20.564], [-6.77, 4.81, 20.556], [-2.289, 1.918, 21.722], [-6.828, 1.91, 21.702], [-9.114, 0.343, 22.303], [-4.56, 0.366, 22.279], [-9.108, 3.257, 23.449], [-4.574, 3.263, 23.385], [-2.308, 0.355, 24.534], [-6.803, 0.364, 24.536]]}, "structure_relaxed_in_r2scan": {"lattice_angstrom": [[0.0, 5.808, 0.0], [-9.115, 0.0, 0.0], [-0.353, -2.834, 43.475]], "species": ["Ag", "Ag", "Ag", "Ga", "Ag", "Ca", "O", "Ca", "Ca", "Ca", "O", "O", "O", "Ca", "O", "Ga", "O", "Ga", "O", "O", "O", "O", "O", "O", "O", "Ga", "Ga", "Ga", "Ga", "Ga", "Ga", "O", "O", "O", "O", "O", "O", "Ga", "Ga", "Ga", "Ga", "Ga", "Ga", "O", "O", "O", "O", "O", "O", "O", "O", "O", "O", "O", "O", "Ga", "Ga", "Ga", "Ga", "Ga", "Ga", "O", "O", "O", "O", "O", "O", "Ga", "Ga", "Ga", "Ga", "Ga", "Ga", "O", "O", "O", "O", "O", "O", "O", "O", "O", "O", "O", "O", "Ga", "Ga", "Ga", "Ga", "Ga", "Ga", "O", "O", "O", "O", "O", "O", "Ga", "Ga", "Ga", "Ga", "Ga", "Ga", "O", "O", "O", "O", "O", "O", "O", "O", "O", "O", "O", "O", "Ga", "Ga", "Ga", "Ga", "Ga", "Ga", "O", "O", "O", "O", "O", "O", "Ga", "Ga", "Ga", "Ga", "Ga", "Ga", "O", "O", "O", "O", "O", "O", "O", "O", "Ga", "Ga", "O", "O", "Ca", "Ca", "Ca", "O", "O", "O", "Ga", "Ca", "Ca", "Ag", "Ag", "Ag", "Ag", "Ca", "Ca", "Ca", "Ca", "Ag", "Ag", "Ag", "Ag", "Ca", "Ca", "Ca", "Ca"], "cartesian_positions_angstrom": [[-2.072, 0.268, -17.636], [-6.357, 0.305, -17.569], [-8.755, 4.586, -17.394], [-4.182, 1.732, -17.141], [-4.221, 4.374, -16.718], [-8.845, 1.494, -16.047], [-8.983, 3.476, -15.397], [-1.631, 4.409, -14.462], [-4.545, 1.708, -14.066], [-7.721, 4.397, -13.853], [-0.012, 0.492, -13.801], [-6.276, 0.298, -13.515], [-2.843, 0.282, -13.521], [-4.549, 4.69, -13.126], [-2.869, 2.979, -12.982], [-1.52, 1.489, -12.99], [-6.193, 2.956, -12.919], [-7.584, 1.496, -12.945], [0.013, 2.803, -12.747], [-1.54, 1.528, -11.036], [-7.562, 1.533, -11.01], [-4.542, 1.673, -11.0], [-7.581, 4.247, -10.93], [-1.531, 4.222, -10.869], [-4.548, 4.317, -10.925], [-3.034, 2.966, -10.938], [-6.05, 2.962, -10.912], [-0.005, 3.052, -10.854], [-7.578, -0.007, -9.96], [-1.529, -0.0, -9.97], [-4.547, 0.131, -9.984], [-9.112, 0.064, -8.963], [-6.06, 0.078, -8.951], [-3.041, 0.082, -8.947], [-6.076, 2.904, -8.938], [-3.033, 2.894, -8.939], [-9.106, 2.869, -8.925], [-4.55, 2.926, -7.899], [-1.524, 2.919, -7.89], [-7.584, 2.917, -7.881], [0.002, 5.74, -7.032], [-6.067, 5.737, -7.027], [-3.038, 5.738, -7.028], [-1.515, 4.526, -6.989], [-7.592, 4.528, -6.99], [-4.553, 4.521, -6.974], [-4.557, 1.348, -6.873], [-1.515, 1.344, -6.872], [-7.592, 1.342, -6.871], [-3.036, 0.157, -5.04], [0.002, 0.156, -5.042], [-6.075, 0.157, -5.04], [-3.038, 2.77, -4.931], [0.0, 2.77, -4.931], [-6.076, 2.77, -4.931], [-1.519, 1.561, -4.864], [-7.596, 1.561, -4.864], [-4.557, 1.561, -4.864], [-3.038, 4.38, -4.054], [0.0, 4.38, -4.054], [-6.076, 4.38, -4.054], [-1.519, 4.423, -3.02], [-7.596, 4.423, -3.02], [-4.557, 4.423, -3.02], [-1.519, 1.426, -2.931], [-7.596, 1.426, -2.931], [-4.557, 1.426, -2.931], [0.0, 1.469, -1.897], [-6.076, 1.469, -1.897], [-3.038, 1.469, -1.897], [-1.519, 4.288, -1.087], [-7.596, 4.288, -1.087], [-4.557, 4.288, -1.087], [0.0, 3.079, -1.02], [-6.076, 3.079, -1.02], [-3.038, 3.079, -1.02], [0.0, 5.69, -0.913], [-6.076, 5.69, -0.913], [-3.038, 5.69, -0.913], [-1.519, 4.504, 0.913], [-7.596, 4.504, 0.913], [-4.557, 4.504, 0.913], [-1.519, 1.308, 1.02], [-7.596, 1.308, 1.02], [-4.557, 1.308, 1.02], [0.0, 0.099, 1.087], [-6.076, 0.099, 1.087], [-3.038, 0.099, 1.087], [-1.519, 2.918, 1.897], [-7.596, 2.918, 1.897], [-4.557, 2.918, 1.897], [0.0, 2.961, 2.931], [-6.076, 2.961, 2.931], [-3.038, 2.961, 2.931], [0.0, 5.772, 3.02], [-6.076, 5.772, 3.02], [-3.038, 5.772, 3.02], [-7.596, 0.006, 4.054], [-4.557, 0.006, 4.054], [-1.519, 0.006, 4.054], [0.0, 2.826, 4.864], [-6.076, 2.826, 4.864], [-3.038, 2.826, 4.864], [-7.596, 1.616, 4.931], [-4.557, 1.616, 4.931], [-1.519, 1.616, 4.931], [-7.6, 4.228, 5.037], [-4.558, 4.227, 5.032], [-1.515, 4.228, 5.037], [-6.078, 3.042, 6.868], [-3.037, 3.042, 6.868], [-0.0, 3.036, 6.882], [-3.034, 5.668, 6.965], [-6.081, 5.668, 6.965], [-0.0, 5.67, 6.989], [-4.558, 4.461, 7.02], [-1.515, 4.453, 7.041], [-7.6, 4.453, 7.041], [-6.089, 1.462, 7.872], [-3.026, 1.462, 7.873], [-0.0, 1.46, 7.913], [-4.558, 1.475, 8.904], [-7.586, 1.482, 8.944], [-1.53, 1.482, 8.944], [-4.558, 4.331, 8.936], [-7.588, 4.319, 8.966], [-1.527, 4.319, 8.966], [-6.062, 4.368, 9.976], [-3.053, 4.368, 9.976], [-0.0, 4.328, 10.001], [-4.558, 1.351, 10.831], [-7.644, 1.392, 10.925], [-1.472, 1.392, 10.925], [-9.115, 0.104, 10.94], [-6.064, 0.113, 10.969], [-6.028, 2.803, 10.983], [-3.088, 2.803, 10.983], [-3.051, 0.113, 10.968], [-0.0, 2.785, 11.004], [-7.406, 1.567, 12.802], [-1.71, 1.567, 12.802], [-3.128, 2.888, 12.959], [-5.987, 2.888, 12.96], [-4.558, 1.544, 12.989], [-4.558, 4.187, 13.067], [-6.198, 5.746, 13.606], [-0.0, 2.886, 13.567], [-2.917, 5.747, 13.61], [-7.048, 3.817, 14.162], [-2.067, 3.817, 14.162], [-9.115, 2.429, 15.847], [-0.005, 0.569, 16.168], [-7.185, 3.398, 16.339], [-1.93, 3.399, 16.339], [-2.295, 0.475, 17.657], [-6.824, 0.474, 17.659], [-4.558, 4.782, 17.986], [-9.117, 4.87, 18.433], [-9.121, 1.95, 19.497], [-4.557, 1.941, 19.258], [-2.319, 4.818, 20.491], [-6.799, 4.812, 20.484], [-2.274, 1.935, 21.734], [-6.847, 1.925, 21.72], [-9.115, 0.394, 22.33], [-4.563, 0.44, 22.159], [-9.104, 3.301, 23.53], [-4.576, 3.351, 23.406], [-2.337, 0.386, 24.522], [-6.786, 0.393, 24.549]]}}, {"contact_face": "(111)", "contact_strains_percent": [1.2, -3.6], "area_angstrom2": 70.6, "formula": "Ag17Ca21Ga73O112", "electron_barrier_eV": 0.04, "hole_barrier_eV": 4.14, "interface_energy_J_per_m2": -2.59, "rough_electron_barriers_at_the_semiconductors_upper_and_lower_faces_from_the_field_in_its_middle_eV": [0.13, -0.05], "k_mesh": [4, 2, 1], "largest_force_eV_per_angstrom": 0.069, "relaxation_settled": true, "thickest_mixed_layer_angstrom": 6.0, "contact_atoms": 38, "contact_atoms_over_3.6_angstrom_from_the_semiconductors": 3, "structure_from_the_learned_potential": {"lattice_angstrom": [[-6.077, 0.0, 0.0], [-3.038, -11.616, 0.0], [0.876, 1.61, 41.944]], "species": ["Ga", "Ag", "Ag", "Ag", "Ag", "Ag", "Ga", "Ca", "Ca", "Ga", "O", "Ca", "Ca", "O", "O", "O", "O", "Ca", "Ca", "Ga", "O", "Ca", "O", "Ca", "O", "O", "O", "O", "Ga", "Ga", "O", "O", "Ga", "O", "O", "O", "Ga", "Ga", "Ga", "Ga", "Ga", "O", "O", "O", "O", "O", "O", "O", "O", "Ga", "Ga", "Ga", "Ga", "O", "Ga", "Ga", "Ga", "O", "Ga", "O", "O", "O", "O", "O", "O", "O", "O", "O", "O", "O", "O", "O", "O", "Ga", "Ga", "Ga", "Ga", "Ga", "Ga", "Ga", "Ga", "O", "O", "O", "O", "O", "O", "O", "O", "Ga", "Ga", "Ga", "Ga", "Ga", "Ga", "Ga", "Ga", "O", "O", "O", "O", "O", "O", "O", "O", "O", "O", "O", "O", "O", "O", "O", "O", "Ga", "Ga", "Ga", "Ga", "Ga", "Ga", "Ga", "Ga", "O", "O", "O", "O", "O", "O", "O", "O", "Ga", "Ga", "Ga", "Ga", "Ga", "Ga", "Ga", "Ga", "O", "O", "O", "O", "O", "O", "O", "O", "O", "O", "O", "O", "O", "O", "Ga", "Ga", "O", "O", "Ga", "Ga", "Ga", "Ga", "Ga", "Ga", "O", "O", "O", "O", "O", "O", "O", "O", "Ga", "Ga", "Ga", "Ga", "Ga", "O", "Ga", "O", "O", "O", "O", "Ga", "O", "Ga", "O", "O", "O", "O", "Ga", "Ca", "Ca", "O", "O", "Ca", "O", "Ca", "O", "Ga", "Ca", "O", "Ga", "O", "Ag", "Ag", "Ga", "Ag", "Ca", "Ga", "Ag", "Ca", "Ca", "Ca", "Ag", "Ag", "Ag", "Ag", "Ag", "Ag", "Ca", "Ca", "Ca", "Ca", "Ag", "Ag"], "cartesian_positions_angstrom": [[-5.095, -7.278, -18.632], [-3.557, -1.39, -18.05], [-6.766, -9.099, -17.611], [-3.659, -9.132, -17.61], [-4.872, -3.741, -17.414], [-1.975, -3.416, -17.17], [-8.287, -11.1, -18.347], [-2.684, -6.417, -16.485], [-4.248, -11.718, -15.926], [-6.479, -4.722, -15.633], [-6.889, -6.496, -15.146], [-5.316, -8.238, -14.872], [-3.728, -3.77, -14.564], [-3.78, -6.119, -14.472], [-5.435, -10.64, -14.317], [-5.87, -4.017, -13.998], [-6.096, -0.27, -13.812], [-0.868, -2.264, -13.194], [-2.063, -7.094, -13.333], [-4.053, -10.468, -13.102], [-3.064, -2.394, -12.984], [-3.995, -0.093, -13.017], [-3.219, -8.87, -12.964], [-5.302, -5.9, -12.804], [-6.138, -8.1, -12.89], [-4.624, -10.261, -11.261], [-1.395, -4.197, -11.152], [-7.59, -10.106, -11.156], [-3.05, -2.843, -11.051], [-6.166, -8.607, -11.086], [-4.564, -4.253, -11.066], [-1.378, -1.653, -10.985], [-3.079, -8.687, -10.986], [-4.637, -1.555, -10.99], [-7.73, -7.28, -11.011], [-4.534, -7.292, -10.968], [-5.997, -2.967, -10.566], [-1.513, -0.065, -10.02], [-1.528, -5.713, -10.026], [-7.61, -11.557, -9.961], [-4.519, -5.79, -9.876], [-6.099, -8.749, -9.113], [-3.071, -8.789, -9.062], [-6.059, -11.587, -9.016], [-3.026, -2.898, -9.004], [-3.061, -11.564, -8.987], [-6.099, -5.689, -8.996], [-2.988, -5.664, -8.953], [-6.051, -2.923, -8.758], [-7.608, -8.712, -7.992], [-4.597, -8.725, -7.988], [-1.571, -2.889, -7.819], [-4.468, -2.884, -7.801], [-4.567, -7.096, -7.142], [-3.033, -0.031, -7.032], [-6.088, -5.889, -7.037], [-6.079, -0.06, -7.03], [-7.595, -7.12, -7.085], [-3.03, -5.905, -7.014], [-4.534, -1.252, -7.005], [-1.533, -1.262, -7.002], [-7.596, -10.26, -6.956], [-4.571, -10.258, -6.937], [-4.53, -4.486, -6.885], [-1.529, -4.48, -6.877], [-3.038, -11.46, -5.08], [-6.078, -11.454, -5.068], [-6.073, -5.672, -5.088], [-3.038, -5.676, -5.074], [-3.038, -8.846, -4.931], [-6.076, -8.846, -4.931], [-6.076, -3.038, -4.931], [-3.038, -3.038, -4.931], [-7.596, -10.055, -4.864], [-4.557, -10.055, -4.864], [-4.557, -4.247, -4.864], [-1.519, -4.247, -4.864], [-6.076, -1.428, -4.054], [-3.038, -1.428, -4.054], [-6.076, -7.236, -4.054], [-3.038, -7.236, -4.054], [-4.557, -1.385, -3.02], [-1.519, -1.385, -3.02], [-4.557, -7.193, -3.02], [-7.596, -7.193, -3.02], [-7.596, -10.19, -2.931], [-4.557, -10.19, -2.931], [-4.557, -4.382, -2.931], [-1.519, -4.382, -2.931], [-6.076, -10.147, -1.897], [-3.038, -10.147, -1.897], [-3.038, -4.339, -1.897], [-6.076, -4.339, -1.897], [-4.557, -1.52, -1.087], [-1.519, -1.52, -1.087], [-4.557, -7.328, -1.087], [-7.596, -7.328, -1.087], [-3.038, -2.729, -1.02], [-6.076, -2.729, -1.02], [-3.038, -8.537, -1.02], [-6.076, -8.537, -1.02], [-3.038, -0.118, -0.913], [-6.076, -0.118, -0.913], [-3.038, -5.926, -0.913], [-6.076, -5.926, -0.913], [-4.557, -1.303, 0.913], [-1.519, -1.303, 0.913], [-4.557, -7.111, 0.913], [-7.596, -7.111, 0.913], [-7.596, -10.308, 1.02], [-4.557, -10.308, 1.02], [-4.557, -4.5, 1.02], [-1.519, -4.5, 1.02], [-6.076, -11.517, 1.087], [-3.038, -11.517, 1.087], [-3.038, -5.709, 1.087], [-6.076, -5.709, 1.087], [-4.557, -2.89, 1.897], [-1.519, -2.89, 1.897], [-4.557, -8.698, 1.897], [-7.596, -8.698, 1.897], [-3.038, -2.847, 2.931], [-6.076, -2.847, 2.931], [-3.038, -8.655, 2.931], [-6.076, -8.655, 2.931], [-3.038, -0.036, 3.02], [-6.076, -0.036, 3.02], [-3.038, -5.844, 3.02], [-6.076, -5.844, 3.02], [-4.557, -11.61, 4.054], [-7.596, -11.61, 4.054], [-1.519, -5.802, 4.054], [-4.557, -5.802, 4.054], [-3.038, -2.982, 4.864], [-6.076, -2.982, 4.864], [-3.038, -8.79, 4.864], [-6.076, -8.79, 4.864], [-1.519, -4.192, 4.931], [-4.557, -4.192, 4.931], [-7.596, -10.0, 4.931], [-4.557, -10.0, 4.931], [-1.527, -1.585, 5.064], [-4.551, -1.581, 5.07], [-7.593, -7.366, 5.09], [-4.557, -7.364, 5.081], [-6.066, -8.554, 6.884], [-3.057, -8.545, 6.886], [-6.074, -2.786, 6.922], [-3.03, -2.786, 6.96], [-6.099, -0.167, 6.945], [-3.038, -0.187, 7.019], [-4.576, -1.383, 7.017], [-1.517, -1.402, 7.024], [-6.064, -5.932, 7.114], [-3.026, -5.948, 7.122], [-4.555, -7.137, 7.042], [-7.581, -7.14, 7.051], [-3.1, -10.164, 7.751], [-6.058, -10.158, 7.785], [-3.007, -4.339, 8.001], [-6.039, -4.315, 7.991], [-7.629, -10.108, 8.76], [-4.566, -10.131, 8.91], [-4.624, -1.487, 8.967], [-1.478, -1.454, 8.998], [-4.576, -7.35, 9.027], [-7.57, -7.33, 9.031], [-1.479, -4.29, 9.077], [-4.526, -4.287, 9.082], [-3.059, -1.545, 9.868], [-3.043, -7.292, 9.984], [-6.067, -7.148, 10.05], [-6.077, -1.48, 10.07], [-7.658, -10.167, 10.58], [-6.2, -11.486, 10.796], [-4.586, -10.265, 10.817], [-3.008, -5.718, 11.008], [-6.007, -5.66, 11.128], [-3.016, -11.454, 11.025], [-3.013, -8.884, 11.084], [-1.47, -4.338, 11.06], [-6.172, -8.825, 11.061], [-4.482, -4.31, 11.083], [-2.99, -2.914, 11.129], [-6.047, -2.951, 11.201], [-4.968, -10.407, 12.814], [-1.45, -4.618, 13.031], [-5.848, -8.791, 12.983], [-3.046, -0.842, 12.9], [-2.723, -6.69, 13.037], [-4.38, -4.233, 13.122], [-4.661, -7.536, 13.448], [-6.034, -2.602, 13.547], [-7.473, -8.426, 13.767], [-2.926, -10.197, 13.647], [-4.999, -0.593, 13.913], [-2.819, -3.98, 14.253], [-5.792, -5.746, 14.021], [-2.107, -2.227, 14.31], [-7.569, -8.359, 15.86], [-5.532, -2.489, 15.952], [-5.695, -10.522, 15.676], [-4.374, -7.996, 15.951], [-4.698, -0.749, 15.831], [-2.378, -5.603, 16.177], [-1.56, -1.892, 16.43], [-6.235, -6.597, 17.18], [-3.125, -10.394, 16.762], [-2.99, -7.689, 18.583], [-4.765, -3.926, 17.436], [-6.494, -10.507, 18.382], [-5.958, -7.549, 19.511], [-2.923, -1.964, 19.15], [-1.998, -4.667, 18.937], [-3.511, -10.792, 19.488], [-4.138, -5.662, 20.678], [-2.597, -0.042, 21.108], [-4.475, -8.902, 22.043], [-2.7, -3.068, 21.922], [-7.246, -6.266, 21.84], [-5.621, -0.468, 22.249], [-7.57, -9.346, 20.985], [-5.813, -3.656, 23.029]]}, "structure_relaxed_in_r2scan": {"lattice_angstrom": [[-6.077, 0.0, 0.0], [-3.038, -11.616, 0.0], [0.595, 1.503, 41.985]], "species": ["Ga", "Ag", "Ag", "Ag", "Ag", "Ag", "Ga", "Ca", "Ca", "Ga", "O", "Ca", "Ca", "O", "O", "O", "O", "Ca", "Ca", "Ga", "O", "Ca", "O", "Ca", "O", "O", "O", "O", "Ga", "Ga", "O", "O", "Ga", "O", "O", "O", "Ga", "Ga", "Ga", "Ga", "Ga", "O", "O", "O", "O", "O", "O", "O", "O", "Ga", "Ga", "Ga", "Ga", "O", "Ga", "Ga", "Ga", "O", "Ga", "O", "O", "O", "O", "O", "O", "O", "O", "O", "O", "O", "O", "O", "O", "Ga", "Ga", "Ga", "Ga", "Ga", "Ga", "Ga", "Ga", "O", "O", "O", "O", "O", "O", "O", "O", "Ga", "Ga", "Ga", "Ga", "Ga", "Ga", "Ga", "Ga", "O", "O", "O", "O", "O", "O", "O", "O", "O", "O", "O", "O", "O", "O", "O", "O", "Ga", "Ga", "Ga", "Ga", "Ga", "Ga", "Ga", "Ga", "O", "O", "O", "O", "O", "O", "O", "O", "Ga", "Ga", "Ga", "Ga", "Ga", "Ga", "Ga", "Ga", "O", "O", "O", "O", "O", "O", "O", "O", "O", "O", "O", "O", "O", "O", "Ga", "Ga", "O", "O", "Ga", "Ga", "Ga", "Ga", "Ga", "Ga", "O", "O", "O", "O", "O", "O", "O", "O", "Ga", "Ga", "Ga", "Ga", "Ga", "O", "Ga", "O", "O", "O", "O", "Ga", "O", "Ga", "O", "O", "O", "O", "Ga", "Ca", "Ca", "O", "O", "Ca", "O", "Ca", "O", "Ga", "Ca", "O", "Ga", "O", "Ag", "Ag", "Ga", "Ag", "Ca", "Ga", "Ag", "Ca", "Ca", "Ca", "Ag", "Ag", "Ag", "Ag", "Ag", "Ag", "Ca", "Ca", "Ca", "Ca", "Ag", "Ag"], "cartesian_positions_angstrom": [[-4.999, -7.286, -18.845], [-3.482, -1.258, -17.926], [-6.731, -9.04, -17.657], [-3.605, -9.062, -17.554], [-4.87, -3.59, -17.369], [-1.958, -3.352, -17.152], [-8.292, -11.086, -18.311], [-2.658, -6.405, -16.492], [-4.244, -11.667, -15.932], [-6.527, -4.644, -15.596], [-6.846, -6.453, -15.109], [-5.358, -8.248, -14.932], [-3.717, -3.779, -14.57], [-3.746, -6.128, -14.472], [-5.444, -10.627, -14.293], [-5.835, -4.021, -13.944], [-6.116, -0.259, -13.771], [-0.892, -2.27, -13.28], [-2.052, -7.14, -13.378], [-4.071, -10.456, -13.087], [-3.08, -2.403, -12.963], [-4.009, -0.124, -13.077], [-3.205, -8.882, -12.904], [-5.284, -5.94, -12.869], [-6.126, -8.12, -12.894], [-4.623, -10.234, -11.211], [-1.439, -4.183, -11.088], [-7.572, -10.091, -11.107], [-3.055, -2.847, -11.08], [-6.158, -8.62, -11.101], [-4.582, -4.246, -11.028], [-1.384, -1.64, -10.978], [-3.077, -8.684, -10.974], [-4.621, -1.551, -10.946], [-7.731, -7.289, -10.992], [-4.548, -7.305, -10.932], [-6.015, -2.947, -10.579], [-1.512, -0.059, -10.012], [-1.546, -5.72, -10.014], [-7.6, -11.557, -9.956], [-4.54, -5.78, -9.886], [-6.102, -8.735, -9.067], [-3.071, -8.778, -9.023], [-6.055, -11.586, -8.975], [-3.024, -2.896, -8.96], [-3.056, -11.568, -8.96], [-6.113, -5.711, -8.965], [-3.012, -5.694, -8.924], [-6.055, -2.922, -8.751], [-7.609, -8.707, -7.979], [-4.599, -8.716, -7.975], [-1.565, -2.887, -7.819], [-4.476, -2.88, -7.806], [-4.573, -7.107, -7.065], [-3.031, -0.042, -7.029], [-6.094, -5.896, -7.034], [-6.077, -0.063, -7.027], [-7.603, -7.125, -7.026], [-3.039, -5.908, -7.011], [-4.538, -1.26, -6.955], [-1.526, -1.271, -6.95], [-7.597, -10.26, -6.911], [-4.569, -10.258, -6.898], [-4.54, -4.483, -6.854], [-1.53, -4.481, -6.847], [-3.038, -11.453, -5.045], [-6.078, -11.448, -5.036], [-6.077, -5.663, -5.053], [-3.041, -5.665, -5.042], [-3.038, -8.846, -4.931], [-6.076, -8.846, -4.931], [-6.076, -3.038, -4.931], [-3.038, -3.038, -4.931], [-7.596, -10.055, -4.864], [-4.557, -10.055, -4.864], [-4.557, -4.247, -4.864], [-1.519, -4.247, -4.864], [-6.076, -1.428, -4.054], [-3.038, -1.428, -4.054], [-6.076, -7.236, -4.054], [-3.038, -7.236, -4.054], [-4.557, -1.385, -3.02], [-1.519, -1.385, -3.02], [-4.557, -7.193, -3.02], [-7.596, -7.193, -3.02], [-7.596, -10.19, -2.931], [-4.557, -10.19, -2.931], [-4.557, -4.382, -2.931], [-1.519, -4.382, -2.931], [-6.076, -10.147, -1.897], [-3.038, -10.147, -1.897], [-3.038, -4.339, -1.897], [-6.076, -4.339, -1.897], [-4.557, -1.52, -1.087], [-1.519, -1.52, -1.087], [-4.557, -7.328, -1.087], [-7.596, -7.328, -1.087], [-3.038, -2.729, -1.02], [-6.076, -2.729, -1.02], [-3.038, -8.537, -1.02], [-6.076, -8.537, -1.02], [-3.038, -0.118, -0.913], [-6.076, -0.118, -0.913], [-3.038, -5.926, -0.913], [-6.076, -5.926, -0.913], [-4.557, -1.303, 0.913], [-1.519, -1.303, 0.913], [-4.557, -7.111, 0.913], [-7.596, -7.111, 0.913], [-7.596, -10.308, 1.02], [-4.557, -10.308, 1.02], [-4.557, -4.5, 1.02], [-1.519, -4.5, 1.02], [-6.076, -11.517, 1.087], [-3.038, -11.517, 1.087], [-3.038, -5.709, 1.087], [-6.076, -5.709, 1.087], [-4.557, -2.89, 1.897], [-1.519, -2.89, 1.897], [-4.557, -8.698, 1.897], [-7.596, -8.698, 1.897], [-3.038, -2.847, 2.931], [-6.076, -2.847, 2.931], [-3.038, -8.655, 2.931], [-6.076, -8.655, 2.931], [-3.038, -0.036, 3.02], [-6.076, -0.036, 3.02], [-3.038, -5.844, 3.02], [-6.076, -5.844, 3.02], [-4.557, -11.61, 4.054], [-7.596, -11.61, 4.054], [-1.519, -5.802, 4.054], [-4.557, -5.802, 4.054], [-3.038, -2.982, 4.864], [-6.076, -2.982, 4.864], [-3.038, -8.79, 4.864], [-6.076, -8.79, 4.864], [-1.519, -4.192, 4.931], [-4.557, -4.192, 4.931], [-7.596, -10.0, 4.931], [-4.557, -10.0, 4.931], [-1.516, -1.59, 5.028], [-4.552, -1.587, 5.032], [-7.589, -7.379, 5.04], [-4.549, -7.378, 5.033], [-6.06, -8.554, 6.838], [-3.043, -8.552, 6.847], [-6.066, -2.777, 6.883], [-3.022, -2.776, 6.893], [-6.083, -0.157, 6.916], [-3.028, -0.167, 6.937], [-4.559, -1.372, 7.02], [-1.51, -1.386, 7.027], [-6.05, -5.914, 6.995], [-3.012, -5.927, 7.013], [-4.541, -7.125, 7.015], [-7.566, -7.125, 7.023], [-3.075, -10.161, 7.777], [-6.049, -10.159, 7.78], [-2.995, -4.336, 7.961], [-6.028, -4.33, 7.962], [-7.598, -10.12, 8.756], [-4.564, -10.145, 8.872], [-4.575, -1.482, 8.943], [-1.492, -1.45, 8.968], [-4.555, -7.301, 8.936], [-7.547, -7.289, 8.945], [-1.472, -4.305, 8.999], [-4.509, -4.297, 9.006], [-3.042, -1.522, 9.936], [-3.02, -7.262, 9.911], [-6.044, -7.164, 9.994], [-6.062, -1.461, 10.022], [-7.628, -10.13, 10.611], [-6.176, -11.484, 10.859], [-4.521, -10.204, 10.831], [-2.986, -5.735, 10.972], [-5.991, -5.622, 10.969], [-2.99, -11.441, 10.931], [-3.011, -8.853, 10.9], [-1.449, -4.362, 11.046], [-6.1, -8.812, 10.952], [-4.47, -4.332, 11.076], [-2.961, -2.999, 11.04], [-6.041, -2.95, 11.123], [-4.81, -10.254, 12.763], [-1.407, -4.685, 13.006], [-5.836, -8.716, 12.967], [-3.006, -0.564, 13.111], [-2.702, -6.792, 13.024], [-4.389, -4.221, 13.053], [-4.76, -7.377, 13.477], [-6.02, -2.557, 13.481], [-7.57, -8.642, 13.384], [-2.938, -10.17, 14.002], [-5.03, -0.578, 13.985], [-2.811, -4.003, 14.155], [-5.718, -5.591, 14.314], [-2.118, -2.245, 14.192], [-7.391, -8.33, 16.458], [-5.607, -2.618, 15.872], [-5.822, -10.404, 15.835], [-4.458, -7.895, 16.119], [-4.762, -0.855, 15.894], [-2.563, -5.568, 16.196], [-1.639, -2.033, 16.353], [-6.369, -6.196, 17.55], [-3.273, -10.437, 16.969], [-3.085, -7.73, 18.763], [-4.847, -3.589, 17.74], [-6.747, -10.998, 18.513], [-6.078, -7.947, 19.452], [-1.651, -1.862, 19.452], [-2.041, -4.587, 18.969], [-3.763, -10.839, 19.663], [-4.344, -5.714, 20.499], [-2.888, -0.131, 21.292], [-4.642, -8.983, 22.108], [-2.978, -3.162, 21.902], [-7.377, -6.332, 21.728], [-5.942, -0.618, 22.312], [-7.738, -9.537, 21.032], [-6.06, -3.771, 23.194]]}}], "notes_on_the_results": {"notes": ["in cells 1, 2 and 3 one or more of the contact's atoms have at least four O neighbours, as in their oxide, which the mixed layer's thickness can miss; the barrier is that of this reacted interface", "in cells 1 and 2 the two interfaces together hold much more O than the semiconductor's formula gives, as the search could add and remove atoms; a real contact with less O to draw on could have another barrier", "at electron barriers under 0.31 eV the Fermi level is inside r²SCAN's own conduction band, whose electrons may hold the barrier up", "in all of its cells the two crystals have mixed, so the interface isn't abrupt: the barrier there is that of the mixed layer found, and not of the contact's own crystal and face, and the interface energy includes the heat of that reaction, as far as this thin cell and short search let it go", "the search could add or remove atoms at the chemical potentials given, as if from a reservoir, and the interface energy includes what that gained; had the two crystals been their only source, with pure elements left over, the same cells would give −1.97 J/m², or less if those elements reacted in turn", "in cell 3 the thin contact has sheared, changed its structure or lost its order, as most atoms in its middle have left its crystal's sites, and the interface energy includes what that gained", "the valence edge is the highest level on the k-mesh, without spin–orbit coupling, so the gap and the hole barrier may be a little over this method's converged values"]}, "run_times": ["structure search with the learned potential PET-MAD, 6 runs (156 to 228 atoms): 594 to 1,739 s each on 16 vCPUs (AMD EPYC, Intel Xeon).", "r²SCAN relaxation, 3 runs (170 to 223 atoms): 168 to 571 s each on 16 vCPUs (AMD EPYC, Intel Xeon).", "r²SCAN single point (221 atoms): 1,092 s on 16 vCPUs (AMD EPYC).", "r²SCAN single point, 2 runs (170 to 223 atoms): 204 to 321 s each on 16 vCPUs (AMD EPYC)."]}